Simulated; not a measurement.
{"formula": "Zn2As2O7", "space_group": "C2/c", "property": "spin–orbit splittings at the band edges", "method": {"name": "r²SCAN with spin–orbit coupling", "program": "dft", "known_error": "In our tests on 11 semiconductors with no atom heavier than tellurium, r²SCAN's split-off energies were typically 5% under the measured ones (in Carrier and Wei, arXiv:cond-mat/0403409), while its gaps are usually too narrow, and its spin splittings have had only one test against measurement (Sakano et al., arXiv:1205.3005)."}, "notes": ["The bands, and so the gap, were made self-consistent with spin–orbit coupling, with no atom moved.", "The crystal has an inversion, which with time reversal keeps every level twofold, so no band's spins are split.", "Coordinates of k are in the reciprocal axes of the conventional cell.", "The remaining notes are on the crystal's structure and ground state.", "The gap in r²SCAN is typically 20 to 30% too narrow, by our tests."], "structure": {"cell": {"a": 20.171, "b": 8.422, "c": 9.659, "beta": 100.04}, "sites": [["Zn", "8f", 0.0158, 0.1853, 0.0377], ["Zn", "8f", 0.164, 0.3152, 0.1651], ["Zn", "8f", 0.1845, 0.3136, 0.7078], ["As", "8f", 0.0684, 0.4832, 0.8679], ["As", "8f", 0.0984, 0.0017, 0.3135], ["As", "8f", 0.2408, 0.0186, 0.539], ["O", "4e", 0, 0.5942, 0.25], ["O", "8f", 0.0315, 0.0123, 0.8956], ["O", "8f", 0.0517, 0.3473, 0.4411], ["O", "8f", 0.0861, 0.3337, 0.984], ["O", "8f", 0.0925, 0.1597, 0.2056], ["O", "8f", 0.1159, 0.1611, 0.7331], ["O", "8f", 0.1306, 0.4986, 0.7728], ["O", "8f", 0.1603, 0.0617, 0.4535], ["O", "8f", 0.2071, 0.4916, 0.5785], ["O", "8f", 0.2372, 0.1544, 0.1243], ["O", "8f", 0.2443, 0.3263, 0.3517]], "relaxed_in": "r²SCAN", "starting_structure": "a measured one from the Crystallography Open Database"}, "values": {"r²SCAN_gap_without_the_coupling_eV": 2.82, "r²SCAN_gap_with_the_coupling_eV": 2.81, "valence_top_at": "zone-boundary point k = (1, 0, 0)", "conduction_bottom_at": "Γ", "valence_spin_splitting_meV": 0, "valence_spin_splitting_coefficient_α_eV_Å": 0, "conduction_spin_splitting_meV": 0, "conduction_spin_splitting_coefficient_α_eV_Å": 0}, "ground_state": {"method": "r²SCAN", "program": "dft", "energy_above_hull_meV_per_atom": 0, "magnetic_order": "none"}, "notes_on_the_results": {"notes": ["Without the coupling, neither edge is a threefold level that lies clear of the other bands, so no split-off energy is given."]}, "run_times": {"this_property": ["r²SCAN+SOC single point with band energies (66 atoms, 15 k-points, with a search for the band edges over many further k-points): 1.7 min on 16 vCPUs (AMD EPYC)."]}}